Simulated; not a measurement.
{"formula": "CdFeTi(PO4)3", "space_group": "R3c", "property": "electric field gradients and quadrupole couplings", "method": {"name": "r²SCAN+U (U = 2.5 eV on Fe and 1.4 eV on Ti)", "program": "dft", "known_error": "In our tests on 74 crystals, none a known magnet or with a U, 83 quadrupole couplings lay typically 10% from the measured ones, but small ones can be far off, and in four salts with nearly degenerate d orbitals Fe's Mössbauer splittings were mostly 1.6 to 3 times too large."}, "notes": ["The gradients are for atoms at rest. Vzz is the tensor's principal value of largest size. A coupling is the size of eQVzz/h, for the isotope's tabulated quadrupole moment Q (Stone, IAEA, INDC(NDS)-0833, 2021). A site's number counts its element's sites in the structure's order.", "The gradients are those of the magnetic state, whose order, uneven filling of the orbitals or slight distortion can give a site a gradient or an asymmetry that the structure's symmetry forbids. Where it makes a site's atoms differ, the largest is given. An NQR line leaves out the hyperfine field of that order, which would split it.", "The remaining notes are on the crystal's structure and ground state.", "In our tests on oxides, the gap in r²SCAN with a U missed measured ones by 0.5 eV on average, and was about as often too wide as too narrow.", "r²SCAN+U can choose the wrong magnetic order, or give one to a crystal that really has none."], "caution": "Some of these results are doubtful; see the notes after them.", "structure": {"cell": {"a": 8.582, "c": 21.446}, "sites": [["Cd", "6a", 0, 0, 0.001], ["Fe", "6a", 0, 0, 0.1456], ["Ti", "6a", 0, 0, 0.3524], ["P", "18b", -0.0013, 0.2911, 0.2481], ["O", "18b", 0.0025, 0.1963, 0.1895], ["O", "18b", 0.0262, 0.1863, 0.9174], ["O", "18b", 0.1494, 0.4744, 0.9739], ["O", "18b", 0.1646, 0.4795, 0.248]], "relaxed_in": "r²SCAN+U (U = 2.5 eV on Fe and 1.4 eV on Ti)", "starting_structure": "a calculated one from the Materials Project"}, "values": {"sites": {"Cd": {"Vzz_1e21_V_per_m2": -9.0, "asymmetry": 0.0}, "Fe": {"Vzz_1e21_V_per_m2": 1.5, "asymmetry": 0.0}, "Ti": {"Vzz_1e21_V_per_m2": 0.12, "asymmetry": 0.0, "Vzz_axis": "along c", "isotope": "49Ti", "quadrupole_coupling_size_MHz": 0.715, "highest_NQR_line_MHz": 0.153}, "P": {"Vzz_1e21_V_per_m2": 1.78, "asymmetry": 0.84}, "O1": {"Vzz_1e21_V_per_m2": 9.89, "asymmetry": 0.18, "isotope": "17O", "quadrupole_coupling_size_MHz": 6.12, "highest_NQR_line_MHz": 1.83}, "O2": {"Vzz_1e21_V_per_m2": 9.15, "asymmetry": 0.71, "isotope": "17O", "quadrupole_coupling_size_MHz": 5.67, "highest_NQR_line_MHz": 1.57}, "O3": {"Vzz_1e21_V_per_m2": 9.84, "asymmetry": 0.09, "isotope": "17O", "quadrupole_coupling_size_MHz": 6.09, "highest_NQR_line_MHz": 1.83}, "O4": {"Vzz_1e21_V_per_m2": 9.44, "asymmetry": 0.68, "isotope": "17O", "quadrupole_coupling_size_MHz": 5.84, "highest_NQR_line_MHz": 1.63}}}, "ground_state": {"method": "r²SCAN+U", "program": "dft", "energy_above_hull_meV_per_atom": 0, "magnetic_order": "antiferromagnetic"}, "notes_on_the_results": {"notes": ["Where the asymmetry is near 1, Vzz's sign and axis say little."]}, "run_times": {"this_property": ["r²SCAN+U single point with electric field gradients (36 atoms, 108 k-points, spin-polarised): 57 s on 16 vCPUs (Intel Xeon)."]}}